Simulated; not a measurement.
{"formula": "SrPtIn3", "space_group": "Pnma", "property": "electric field gradients and quadrupole couplings", "method": {"name": "r²SCAN", "program": "dft", "known_error": "These runs use's own PAW data, which differ from the ground state's."}, "notes": ["The gradients are for atoms at rest. Vzz is the tensor's principal value of largest size. A coupling is the size of eQVzz/h, for the isotope's tabulated quadrupole moment Q (Stone, IAEA, INDC(NDS)-0833, 2021). A site's number counts its element's sites in the structure's order.", "Spin–orbit coupling is left out, which can move the gradients at and beside Pt and In. In our tests it moved some heavy elements' by next to nothing, and Bi's in Bi₂Se₃ by over half.", "We haven't compared a gradient at Pt with measurement, so the known error doesn't cover it."], "caution": "Some of these results are doubtful; see the notes after them.", "values": {"sites": {"Sr": {"Vzz_1e21_V_per_m2": 3.84, "asymmetry": 0.63, "isotope": "87Sr", "quadrupole_coupling_size_MHz": 28.3, "highest_NQR_line_MHz": 4.56}, "Pt": {"Vzz_1e21_V_per_m2": 2.75, "asymmetry": 0.36, "Vzz_axis": "towards a neighbouring In"}, "In1": {"Vzz_1e21_V_per_m2": 6.53, "asymmetry": 0.8, "isotope": "115In", "quadrupole_coupling_size_MHz": 122, "highest_NQR_line_MHz": 19.2}, "In2": {"Vzz_1e21_V_per_m2": -7.24, "asymmetry": 0.86, "isotope": "115In", "quadrupole_coupling_size_MHz": 135, "highest_NQR_line_MHz": 21.1}, "In3": {"Vzz_1e21_V_per_m2": -23.1, "asymmetry": 0.17, "isotope": "115In", "quadrupole_coupling_size_MHz": 432, "highest_NQR_line_MHz": 71.8}}}, "structure": {"cell": {"a": 9.093, "b": 4.55, "c": 12.046}, "sites": [["Sr", "4c", 0.1943, 0.25, 0.0033], ["Pt", "4c", 0.1092, 0.25, 0.3587], ["In", "4c", 0.0583, 0.25, 0.5865], ["In", "4c", 0.3582, 0.25, 0.7125], ["In", "4c", 0.3925, 0.25, 0.2943]], "relaxed_in": "r²SCAN", "starting_structure": "a calculated one from the Alexandria database"}, "ground_state": {"method": "r²SCAN", "program": "dft", "energy_above_hull_meV_per_atom": 30, "magnetic_order": "none"}, "notes_on_the_results": {"notes": ["At Pt, a coarser mesh of k-points changes the gradient by 11%.", "By Löwdin's projections in the DFT code, Pt's d orbitals hold 9.07 electrons, and dxy + dx²−y² − (dxz + dyz)/2 − dz² is +0.01, with z along the axis of Vzz. These counts move charge from anions to cations, so they compare only between sites with like neighbours, and to about 0.03 electron. A positive imbalance makes Vzz more positive, but uneven p orbitals, which aren't counted, often outweigh it.", "The gradient at Pt is what is left of large parts that cancel.", "At Sr, In1, In2 and In3, a coarser mesh of k-points may change the gradient by up to a quarter, or by 0.04 × 10²¹ V/m² where it is small.", "Where the asymmetry is near 1, Vzz's sign and axis say little."]}, "run_times": {"this_property": ["r²SCAN single point with electric field gradients (20 atoms, 400 k-points): 4.1 min on 4 vCPUs (Intel Xeon).", "r²SCAN single point with electric field gradients on a coarser k-mesh as a check (20 atoms, 168 k-points): 38 s on 4 vCPUs (Intel Xeon).", "r²SCAN single point (20 atoms, 168 k-points): 25 s on 16 vCPUs (Intel Xeon).", "Together these used 25 vCPU-minutes."]}}